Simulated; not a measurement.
{"formula": "Ba2AuBi5", "space_group": "I4mm", "property": "orbital make-up of the electronic states", "method": {"name": "r²SCAN+rVV10, with Löwdin's projections of the states", "program": "our DFT code", "known_error": "In our tests on 61 crystals, our DFT code and VASP agreed within 0.05 eV on a centre and 1 point on a share nine times in ten, but another choice of orbitals often changes a share by 10 to 60% of itself, and typically moves a centre by 0.1 eV, or by 0.3 for an early metal's d and 0.7 for a metal's p."}, "notes": ["Our DFT code projects the states on free atoms' orbitals, made orthogonal by Löwdin's method, and our own script averages over energy, so counts and shares are approximate.", "A shell's centre is the mean energy of the middle 80% of its filled states, over all its element's atoms, and its marks are the means around their 10% and 90% points. Its count includes its share of the bonds, so a formally empty shell has one too.", "Energies are from the Fermi level, and states are counted down to −12 eV, or −17 for Ba 5p, Bi 6s and Bi 6p. A shell may have gaps between its marks, so its centre is a mean and needn't be a level. Weight in a distant band can pull a mark far out, and the centre too.", "Densities of states are of both spins, and are converged to about 5%, except beside narrow peaks and in dips. Those at the Fermi level are averaged over about 0.1 eV, so beside a steep edge they take in its tail.", "The rest of the states lies in shells that aren't named, such as most elements' outer s, or in no orbital, as between the atoms. Most metals' empty p shells aren't projected on, so their neighbours' counts and shares take in part of that weight.", "The empty d shell of Ba is projected on for the shares, and not for the counts.", "The d shell of Ba is wide enough to take in part of the neighbours' states, so its weight at the Fermi level can be too high.", "These states are calculated without spin–orbit coupling, which would split Au 5d, Ba 5p and Bi 6p."], "structure": {"cell": {"a": 7.182, "c": 10.538}, "sites": [["Ba", "4b", 0, 0.5, 0], ["Au", "2a", 0, 0, 0.1566], ["Bi", "2a", 0, 0, 0.4793], ["Bi", "8c", 0.2335, 0.2335, 0.7479]], "relaxed_in": "r²SCAN+rVV10", "starting_structure": "a calculated one from the Alexandria database"}, "values": {"filled_shells": {"Ba 5p": {"electrons_per_atom": 6.0, "centre_eV": -13.81, "lower_mark_eV": -14.0, "upper_mark_eV": -13.1}, "Au 5d": {"electrons_per_atom": 9.7, "centre_eV": -4.57, "lower_mark_eV": -5.0, "upper_mark_eV": -3.2}, "Bi 6s": {"electrons_per_atom": 1.9, "centre_eV": -10.79, "lower_mark_eV": -12.1, "upper_mark_eV": -7.1}, "Bi 6p": {"electrons_per_atom": 3.6, "centre_eV": -2.34, "lower_mark_eV": -5.8, "upper_mark_eV": -0.5}}, "states_at_the_fermi_level_per_eV_per_atom": 0.54, "mean_states_per_eV_per_atom_in_ranges_from_the_fermi_level": {"−1.5 to 0 eV": 0.54, "−0.3 to 0 eV": 0.47, "0 to 0.3 eV": 0.53, "0 to 1.5 eV": 0.49}, "shares_at_the_fermi_level_percent": {"Bi 6p": 71, "Ba 5d": 16, "Bi 6s": 5, "Au 5d": 3, "the rest": 5}, "states_at_the_fermi_level_per_eV_per_atom_of_its_element": {"Ba 5d": 0.33, "Au 5d": 0.15, "Bi 6s": 0.039, "Bi 6p": 0.61}}, "ground_state": {"method": "r²SCAN+rVV10", "program": "our DFT code", "energy_above_hull_meV_per_atom": 122, "magnetic_order": "none"}, "notes_on_the_results": {"notes": ["Within 1.5 eV of the Fermi level the density of states, per eV and atom and averaged over about 0.1 eV, is highest (0.68) at −0.80 eV. Within 1.5 eV of the Fermi level it is lowest (0.38) at +0.60 eV."]}, "run_times": {"this_property": ["Our DFT code, r²SCAN+rVV10 single point with density of states, 2 runs (8 atoms, 7×7×7 k-mesh, 13×13×13 k-mesh for the density of states): 31 to 56 s each on 16 vCPUs.", "Of these, the runs added for the analysis of the shells (methods run: r²SCAN+rVV10) used 15 vCPU-minutes.", "Of these, the runs added for the analysis of the Fermi level (methods run: r²SCAN+rVV10) used 8.3 vCPU-minutes.", "A calculation may also rest on runs that weren't added for it."]}}